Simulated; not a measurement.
{"fragment": "CH3C(CH3)NH", "formula": "C3H7N", "face": "W(110)", "about": "Part of a network of reactions for the thermal atomic layer deposition of W on itself. The slab was cut from the crystal at rev-vdW-DF2's lattice (a = 3.172 Å), and is 6.7 Å thick, with its lowest 50% of atoms held. In rev-vdW-DF2's tests of this slab with Cl, CO and an adatom, a finer k-mesh than the energies' moved an energy of adsorption by up to 0.04 eV (2.1%), a wider cell (where the site was the same) by 0.010 eV (0.5%), and more held layers by 0.02 eV (0.8%), where the percentages are of those energies' mean size.", "method": "Plane-wave PAW DFT. rev-vdW-DF2 made the structures and vibrations, from starts that learned potentials proposed, and r²SCAN+rVV10, optB88-vdW and RPBE are single points on those structures. optB88-vdW is close kin to rev-vdW-DF2, so their agreement shows little, and RPBE has no dispersion, so it binds large fragments too weakly. A star marks what is adsorbed. Each fragment is alone in its cell on a clean face, where a film that grows is crowded and rough. Energies are electronic, with no zero-point energy unless they say so. The slab is W64, with its lowest 32 atoms held, in a cell of 1.14 nm² by 25 Å, with a dipole correction. Its k-mesh is 3×3 for structures and 3×3 for energies, which are extrapolated from a Gaussian smearing of 0.2 eV. Each energy had a search for lower electronic states. rev-vdW-DF2's also tested for a magnet, and the other methods have spin only where it found one. Free molecules and solids were relaxed in rev-vdW-DF2 too, in cells and meshes of their own, and each method has one cutoff for them and the slab. Atoms count as bonded within 1.22 times the sum of their covalent radii plus 0.1 Å, and hollows of different stacking aren't told apart. Wavenumbers are with the slab held still, so by the reduced mass the stretch of a bond to one of its atoms is too low, by up to about half where that atom is much the lighter.", "search": "The learned potential PET-MAD relaxed 112 starts, which were made by docking it at random sites. It then tried 64 changes to the lowest. Another learned potential relaxed 144 more starts. DFT relaxed 5 of the proposed structures.", "known_errors": ["Against 9 binding energies of H, O and small molecules on Ru, Rh and Ir, derived from measurements, the mean absolute error was 0.33 eV (29% of the mean size) in rev-vdW-DF2, 0.49 (43%) in r²SCAN+rVV10, 0.33 (29%) in optB88-vdW and 0.29 (25%) in RPBE. In rev-vdW-DF2, all of them were too strong. RPBE's error is mostly that of NH₃ and two alkanes, which it binds too weakly or not at all. In rev-vdW-DF2, 7 differences between them of over 0.2 eV (0.61 on average) were 25% off, and 100% had the right sign. So rev-vdW-DF2 missed our pass mark (0.2 eV and 25%, with differences under 50% off and 85% right in sign). Trends between faces are barely tested. No measured case had a halogen, a precursor or a large ligand, or was on Mo or a compound.", "A random 75 early fragments were searched again, about three times as hard and from another seed. In rev-vdW-DF2 that found a state over 0.1 eV lower (3% of a mean formation energy) in 6 of them, by at most 0.8 eV. The larger ones among them had had about 50 to 65 starts on PET-MAD, where later ones have 112."], "adsorption_energy_eV": {"reaction": "CH3C(CH3)NH(g) → CH3C(CH3)NH*", "rev-vdW-DF2": -2.28, "r²SCAN+rVV10": -2.53, "optB88-vdW": -2.24, "RPBE": -1.01, "range": "1.52 eV, 75% of their mean size (0.29 eV without RPBE)", "signs": "agree"}, "formation_energy_eV": {"reaction": "3 CH4(g) + NH3(g) → CH3C(CH3)NH* + 4 H2(g)", "rev-vdW-DF2": 0.84, "r²SCAN+rVV10": 0.99, "optB88-vdW": 0.84, "RPBE": 2.47, "range": "1.63 eV, 127% of their mean size (0.15 eV without RPBE)", "signs": "agree"}, "desorption": {"about": "Whole, by detailed balance with an ideal gas, assuming that every collision sticks with no barrier, on 15 sites a nm². It may react sooner. The adsorbate's atoms vibrate harmonically on a rigid slab, with imaginary modes and those under 50 cm⁻¹ raised to that, which understates the entropy of what is loosely bound.", "°C": [200, 300, 400], "rev-vdW-DF2_zero_point_change_on_adsorbing_eV": -0.01, "free_energy_of_adsorption_at_10_Pa_eV": {"rev-vdW-DF2": [-0.9, -0.61, -0.32], "r²SCAN+rVV10": [-1.15, -0.85, -0.57], "optB88-vdW": [-0.86, -0.57, -0.28], "RPBE": [0.37, 0.66, 0.95]}, "log10_rate_constant_per_s": {"rev-vdW-DF2": [-5.6, -1.4, 1.5], "r²SCAN+rVV10": [-8.2, -3.5, -0.3], "optB88-vdW": [-5.1, -1.0, 1.8], "RPBE": [8.0, 9.8, 11.1], "range": [16.2, 13.3, 11.4], "range_without_RPBE": [3.1, 2.5, 2.1]}}, "in_rev-vdW-DF2": {"bonded": "H to 1 W; C to 1 W; N to 2 W", "bonds_to_the_slab_Å": {"H4–W(s)": [2.15], "C5–W(s)": [2.24], "N10–W(s)": [2.17, 2.17]}, "own_bonds_Å": {"C1–C5": 1.52, "C5–C6": 1.53, "C5–N10": 1.49}, "bader_charge_e": -0.88, "bader_charges_e": {"C1": -0.0, "C5": 0.03, "C6": 0.01, "N10": -1.18}, "work_function_eV": {"clean": 5.02, "with_it": 4.44}, "d_band_centre_of_the_bonded_atoms_when_clean_eV": 0.0, "largest_move_of_a_slab_atom_Å": 0.1, "wavenumbers_cm-1": "86 134 169 218 230 258 332 337 456 487 577 681 789 885 912 958 1036 1084 1121 1206 1308 1340 1371 1417 1425 1463 2602 2855 2865 2956 3008 3026 3222", "poses_and_their_eV_above_it_on_the_structures_mesh": [["H to 1 W; C to 1 W; N to 2 W", 0.0], ["C to 1 W; H to 1 W; N to 2 W", 0.0], ["C to 1 W (×2); H to 1 W (×2); C to 2 W; N to 2 W", 0.16], ["C to 2 W; C to 1 W; H to 1 W; N to 2 W", 0.25]], "structure_Å": "C1 0.00 0.00 2.76; H2 -0.02 -1.05 3.08; H3 0.24 0.64 3.63; H4 0.92 0.16 2.12; C5 -1.32 0.42 2.11; C6 -2.44 0.21 3.13; H7 -2.21 0.77 4.07; H8 -2.54 -0.86 3.39; H9 -3.41 0.56 2.75; N10 -1.27 1.84 1.67; H11 -1.31 2.51 2.45; W(s) 1.04 -0.35 0.04; W(s) -1.76 -0.40 0.07; W(s) 0.10 2.28 0.05; W(s) -2.66 2.30 0.07"}, "run_times": ["a search for a fragment's poses with the learned potential PET-MAD (75 atoms): 382 s on 16 vCPUs (Intel Xeon).", "relaxations with a learned potential, and not DFT (75 atoms): 23 s on one shared H100.", "rev-vdW-DF2 relaxation of a slab, 6 runs (64 to 75 atoms): 78 to 364 s each on 16 vCPUs (AMD EPYC, Intel Xeon).", "rev-vdW-DF2 single point on a slab, with a search for lower electronic states, 3 runs (64 to 75 atoms): 122 to 347 s each on 16 vCPUs (AMD EPYC, Intel Xeon).", "r²SCAN+rVV10 single point on a slab, with a search for lower electronic states, 2 runs (64 to 75 atoms): 151 to 268 s each on 16 vCPUs (AMD EPYC).", "optB88-vdW single point on a slab, with a search for lower electronic states, 2 runs (64 to 75 atoms): 45 to 86 s each on 16 vCPUs (AMD EPYC).", "RPBE single point on a slab, with a search for lower electronic states, 2 runs (64 to 75 atoms): 29 to 45 s each on 16 vCPUs (AMD EPYC).", "rev-vdW-DF2 force constants of an adsorbate by finite differences in the DFT code, 2 runs (75 atoms): 1,652 to 3,207 s each on 16 vCPUs (Intel Xeon)."]}